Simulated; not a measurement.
{"formula": "HgPu2Br6", "space_group": "C2/m", "property": "altermagnetism and spin splitting", "method": {"name": "r²SCAN+rVV10", "program": "dft", "known_error": "Its classing of a given order agreed with a second analysis for all 137 antiferromagnets in our tests, so it is as sure as the calculated order and structure."}, "notes": ["The values leave out spin–orbit coupling.", "The remaining notes are on the crystal's structure and ground state.", "A partly filled 5f shell has several states in r²SCAN, and a calculation can end in one that is up to 0.1 eV per atom above the lowest, with another gap and another ranking of the magnetic orders. An order of the 5f electrons can distort a crystal far more here than it really does: in our tests it strained a cubic one by 3.5%.", "The moments on plutonium are the spins alone, without the orbital moment, which opposes the spin and is usually as large or larger. The real moments on plutonium, and their order, may be quite different, or they may vanish. With five 5f electrons plutonium's real moment is about 1 μB at most, and with six it is zero, so a larger spin here doesn't mean a larger real moment.", "r²SCAN puts the filled 5f levels of plutonium too high and the empty ones too low, so the real gap may be much wider than r²SCAN's, as it was by 1.5 to 2 eV in our tests of three dioxides.", "r²SCAN+rVV10 can choose the wrong magnetic order, or give one to a crystal that really has none."], "structure": {"cell": {"a": 7.301, "b": 13.647, "c": 7.06, "beta": 96.31}, "sites": [["Hg", "2a", 0, 0, 0], ["Pu", "4h", 0, 0.3394, 0.5], ["Br", "4i", 0.3816, 0, 0.7225], ["Br", "8j", 0.1668, 0.2047, 0.2566]], "relaxed_in": "r²SCAN+rVV10", "starting_structure": "a calculated one from the Alexandria database"}, "values": {"is_altermagnet": false, "largest_spin_moment_within_a_sphere_μB": 4.81}, "ground_state": {"method": "r²SCAN+rVV10", "program": "dft", "energy_above_hull_meV_per_atom": 123, "magnetic_order": "antiferromagnetic"}, "notes_on_the_results": {"notes": ["In the calculated order, spins are opposed in 2/3 of the Pu–Pu pairs at 4.39 Å. The real crystal's pattern can be another.", "It isn't an altermagnet, since a translation takes one spin's atoms to the other's, which makes the two spins' bands the same at every k-point. None of the orders that were searched is one.", "The remaining notes are on the crystal's structure and ground state.", "The crystal's relaxation began in space group P-31m with 9 atoms in the primitive cell, and didn't keep that symmetry."]}}